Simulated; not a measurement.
{"material": "HfIr₃ on c-BN(001)", "family": "contacts to nitride semiconductors", "design": {"semiconductor": "c-BN", "face": "(001)", "contact": "HfIr3"}, "name": "HfIr₃ on c-BN(001)", "semiconductor": "c-BN", "semiconductor_face": "(001)", "contact": "HfIr3", "contact_structure": "relaxed from COD 1522740", "contact_space_group": "Pm-3m", "spin": "none, so any magnetic order is left out", "terminating_element": null, "segregated_element": null, "method": "Periodic cells of alternating semiconductor and contact, each with two interfaces and its own orientation of the contact, which takes the strain. The learned potential PET-MAD chose each cell's endings and arrangement. Our DFT code then relaxed all but the semiconductor's middle in r²SCAN (PAW, 480 eV). A barrier joins r²SCAN's Fermi level to the bulk's HSE06 band edges through the electrostatic potential in that middle, with spin–orbit coupling in the valence edge. It and the interface energy are means of the cell's two interfaces. The interface energy is against the bulk semiconductor and the strained contact, whose strain energy is the learned potential's, at the chemical potentials given, which are in the middle of any range that is left free, and against the pure element for any added atoms. That with no reservoir has each cell at the potentials that favour it least, of those that the two crystals allow. A relaxation has settled once its forces are under 0.12 eV/Å and the next step promises under 0.03 eV, or once they are under 0.35 eV/Å and two steps have gained under 0.03 eV.", "check_against_measurements": {"summary": "This method failed its comparison with measurements on such contacts. Against published electron barriers of 13 contacts on GaN and AlN, it was 1.16 eV off (root mean square), though studies of n-type and p-type layers differ by more than that among themselves. Within one study, the difference between two contacts was 1.00 eV off, which is worse than the 0.42 eV of predicting none. AlGaN₂, BN, most compounds and interface energies are unchecked. That comparison came before the search was made to favour stoichiometric faces, and a rerun of most of its cases was still worse than predicting none. The calculated gaps of GaN and AlN are 3.15 and 5.61 eV, against a measured 3.43 (Liu et al., MRS Proceedings) and 6.02 (Physical Review B 82, 075208, 2010). So these values are this method's, and aren't known to be a real contact's.", "properties": {}}, "notes": ["with one cell, the barrier is that of the arrangement found, and another search could give a different one", "every interface is clean and at 0 K; the search lets the outer 3 to 4 Å of each crystal mix, which for a reactive metal can take up most or all of the contact, as that may be only 11 Å thick", "the search is short and can miss the lowest arrangement, and the barriers have no image lowering or band bending", "the k-mesh is shifted to leave out the zone's centre, so states at a band's very edge aren't sampled; a negative barrier means that the Fermi level lies in the band, and its size is rough", "VASP supplied the band edges' small steps from the k-mesh to the true extrema, and the spin–orbit shift", "in choosing the cells, any more or less N than a stoichiometric face has was priced at whichever end of the semiconductor's range of chemical potentials favours it least"], "electron_barrier_eV": 3.49, "hole_barrier_eV": 2.3, "hse06_band_gap_eV": 5.78, "interface_energy_J_per_m2": 3.93, "interface_energy_with_no_reservoir_J_per_m2": 4.81, "values_are": "means over the cells", "cells_without_a_result": 0, "barrier_standard_error_eV": 0.38, "barrier_standard_error_is": "from the difference between a cell's two interfaces", "chemical_potentials_against_the_elements_eV": {"B": -1.32, "N": -1.32, "Hf": -1.7, "Ir": -0.57}, "cells": [{"contact_face": "(100)", "contact_strains_percent": [2.5, 2.5], "area_angstrom2": 32.6, "formula": "B48Hf8Ir20N47", "electron_barrier_eV": 3.49, "hole_barrier_eV": 2.3, "interface_energy_J_per_m2": 3.93, "rough_electron_barriers_at_the_semiconductors_upper_and_lower_faces_from_the_field_in_its_middle_eV": [3.1, 3.87], "k_mesh": [6, 6, 1], "largest_force_eV_per_angstrom": 0.33, "relaxation_settled": true, "thickest_mixed_layer_angstrom": 0.0, "contact_atoms": 28, "contact_atoms_over_3.6_angstrom_from_the_semiconductors": 18, "structure_from_the_learned_potential": {"lattice_angstrom": [[2.555, 5.11, 0.0], [-5.11, 2.555, 0.0], [2.061, 2.012, 31.559]], "species": ["Ir", "Ir", "Ir", "Ir", "Ir", "Hf", "Ir", "Hf", "B", "B", "B", "N", "N", "N", "N", "N", "B", "B", "B", "B", "B", "N", "N", "N", "N", "N", "B", "B", "B", "B", "B", "N", "N", "N", "N", "N", "B", "B", "B", "B", "B", "N", "N", "N", "N", "N", "B", "B", "B", "B", "B", "N", "N", "N", "N", "N", "B", "B", "B", "B", "B", "N", "N", "N", "N", "N", "B", "B", "B", "B", "B", "N", "N", "N", "N", "N", "B", "B", "B", "B", "B", "N", "N", "N", "N", "N", "B", "B", "B", "B", "B", "N", "N", "N", "N", "N", "B", "B", "B", "B", "B", "N", "N", "Ir", "Ir", "Hf", "Hf", "Ir", "Ir", "Ir", "Ir", "Hf", "Hf", "Ir", "Ir", "Ir", "Ir", "Ir", "Ir", "Hf", "Hf", "Ir", "Ir"], "cartesian_positions_angstrom": [[0.532, 1.882, -10.522], [-0.825, 5.619, -10.514], [-1.984, 3.158, -10.514], [1.752, 4.318, -10.509], [-3.948, 2.524, -8.854], [-1.537, 1.099, -8.666], [-0.119, 3.634, -8.617], [-2.56, 5.088, -8.254], [-2.781, 2.594, -7.085], [-4.919, 2.529, -7.079], [0.025, 2.514, -7.012], [-2.523, 1.343, -6.343], [-2.571, 3.841, -6.316], [-2.561, 6.417, -6.315], [-0.028, 1.252, -6.291], [-0.008, 3.749, -6.286], [-1.264, 6.354, -5.456], [-1.291, 3.844, -5.439], [1.287, 3.845, -5.439], [-1.325, 1.274, -5.397], [-3.792, 3.841, -5.368], [-1.268, 5.108, -4.525], [1.261, 5.106, -4.509], [-3.834, 2.55, -4.508], [-3.824, 5.114, -4.503], [-1.279, 2.555, -4.5], [-0.002, 5.106, -3.606], [-2.555, 2.553, -3.603], [-2.545, 5.114, -3.608], [-0.002, 0.004, -3.609], [-0.002, 2.554, -3.605], [0.0, 6.387, -2.71], [-2.555, 3.832, -2.71], [-2.555, 6.387, -2.71], [0.0, 1.278, -2.71], [0.0, 3.832, -2.71], [1.278, 3.832, -1.807], [-1.278, 1.278, -1.807], [-1.278, 3.832, -1.807], [-1.278, 6.387, -1.807], [-3.832, 3.832, -1.807], [1.278, 5.11, -0.903], [-1.278, 2.555, -0.903], [-1.278, 5.11, -0.903], [-3.832, 2.555, -0.903], [-3.832, 5.11, -0.903], [-2.555, 5.11, 0.0], [0.0, 0.0, 0.0], [0.0, 2.555, 0.0], [0.0, 5.11, 0.0], [-2.555, 2.555, 0.0], [-2.555, 6.387, 0.903], [0.0, 1.278, 0.903], [0.0, 3.832, 0.903], [0.0, 6.387, 0.903], [-2.555, 3.832, 0.903], [-1.278, 3.832, 1.807], [-1.278, 6.387, 1.807], [-3.832, 3.832, 1.807], [1.278, 3.832, 1.807], [-1.278, 1.278, 1.807], [-1.278, 5.11, 2.71], [-3.832, 2.555, 2.71], [-3.832, 5.11, 2.71], [1.278, 5.11, 2.71], [-1.278, 2.555, 2.71], [0.001, 2.554, 3.606], [0.001, 5.108, 3.611], [-2.555, 2.555, 3.611], [-2.554, 5.108, 3.607], [0.0, -0.0, 3.606], [-2.551, 1.278, 4.507], [-0.006, 3.828, 4.507], [-2.552, 3.835, 4.51], [-2.55, 6.388, 4.507], [0.004, 1.272, 4.512], [-1.276, 3.836, 5.405], [-1.279, 1.277, 5.405], [-1.267, 6.388, 5.405], [-3.825, 3.829, 5.411], [1.273, 3.828, 5.401], [-1.276, 2.557, 6.307], [1.276, 5.105, 6.313], [-3.814, 2.551, 6.318], [1.276, 2.554, 6.315], [-1.261, 5.112, 6.315], [-2.548, 5.106, 7.182], [-5.102, 2.546, 7.181], [-0.011, 2.559, 7.197], [-2.532, 2.546, 7.207], [0.007, 5.105, 7.214], [-2.549, 6.38, 8.082], [-0.01, 1.302, 8.086], [-2.521, 3.802, 8.093], [-0.003, 3.834, 8.166], [0.017, 6.374, 8.169], [-1.245, 1.089, 8.971], [-1.288, 4.018, 8.974], [-3.822, 3.834, 8.997], [1.341, 3.782, 9.052], [-1.329, 6.43, 9.051], [-4.007, 2.598, 9.825], [-3.638, 5.063, 9.832], [-1.616, 4.874, 10.792], [1.634, 5.342, 10.792], [0.459, 3.014, 11.545], [-2.991, 2.094, 11.54], [-2.541, 6.39, 13.192], [0.01, 5.111, 13.21], [-3.824, 3.829, 13.373], [-1.271, 2.552, 13.467], [0.692, 3.258, 15.252], [-3.233, 1.858, 15.27], [-0.629, 0.621, 15.179], [-1.907, 4.486, 15.17], [-2.556, 6.376, 17.171], [-1.261, 2.568, 17.134], [0.005, 5.098, 17.165], [-3.817, 3.848, 17.14], [0.648, 3.195, 19.122], [-3.192, 1.923, 19.048], [-0.63, 0.656, 19.042], [-1.91, 4.469, 19.117]]}, "structure_relaxed_in_r2scan": {"lattice_angstrom": [[2.555, 5.11, 0.0], [-5.11, 2.555, 0.0], [2.051, 2.027, 31.415]], "species": ["Ir", "Ir", "Ir", "Ir", "Ir", "Hf", "Ir", "Hf", "B", "B", "B", "N", "N", "N", "N", "N", "B", "B", "B", "B", "B", "N", "N", "N", "N", "N", "B", "B", "B", "B", "B", "N", "N", "N", "N", "N", "B", "B", "B", "B", "B", "N", "N", "N", "N", "N", "B", "B", "B", "B", "B", "N", "N", "N", "N", "N", "B", "B", "B", "B", "B", "N", "N", "N", "N", "N", "B", "B", "B", "B", "B", "N", "N", "N", "N", "N", "B", "B", "B", "B", "B", "N", "N", "N", "N", "N", "B", "B", "B", "B", "B", "N", "N", "N", "N", "N", "B", "B", "B", "B", "B", "N", "N", "Ir", "Ir", "Hf", "Hf", "Ir", "Ir", "Ir", "Ir", "Hf", "Hf", "Ir", "Ir", "Ir", "Ir", "Ir", "Ir", "Hf", "Hf", "Ir", "Ir"], "cartesian_positions_angstrom": [[0.535, 1.842, -10.506], [-0.829, 5.589, -10.481], [-1.99, 3.104, -10.486], [1.758, 4.264, -10.459], [-3.957, 2.5, -8.845], [-1.543, 1.073, -8.665], [-0.14, 3.599, -8.627], [-2.556, 5.051, -8.248], [-2.735, 2.588, -7.075], [-4.907, 2.515, -7.074], [-0.012, 2.501, -7.012], [-2.501, 1.329, -6.352], [-2.568, 3.828, -6.313], [-2.558, 6.41, -6.323], [-0.013, 1.236, -6.288], [-0.008, 3.743, -6.311], [-1.253, 6.355, -5.469], [-1.292, 3.842, -5.442], [1.289, 3.841, -5.447], [-1.314, 1.277, -5.396], [-3.788, 3.838, -5.37], [-1.271, 5.11, -4.537], [1.264, 5.108, -4.521], [-3.833, 2.546, -4.504], [-3.826, 5.114, -4.509], [-1.28, 2.556, -4.499], [-0.001, 5.106, -3.62], [-2.556, 2.553, -3.607], [-2.546, 5.114, -3.616], [-0.005, -0.0, -3.615], [-0.004, 2.557, -3.611], [0.0, 6.387, -2.71], [-2.555, 3.832, -2.71], [-2.555, 6.387, -2.71], [0.0, 1.278, -2.71], [0.0, 3.832, -2.71], [1.278, 3.832, -1.807], [-1.278, 1.278, -1.807], [-1.278, 3.832, -1.807], [-1.278, 6.387, -1.807], [-3.832, 3.832, -1.807], [1.278, 5.11, -0.903], [-1.278, 2.555, -0.903], [-1.278, 5.11, -0.903], [-3.832, 2.555, -0.903], [-3.832, 5.11, -0.903], [-2.555, 5.11, 0.0], [0.0, 0.0, 0.0], [0.0, 2.555, 0.0], [0.0, 5.11, 0.0], [-2.555, 2.555, 0.0], [-2.555, 6.387, 0.903], [0.0, 1.278, 0.903], [0.0, 3.832, 0.903], [0.0, 6.387, 0.903], [-2.555, 3.832, 0.903], [-1.278, 3.832, 1.807], [-1.278, 6.387, 1.807], [-3.832, 3.832, 1.807], [1.278, 3.832, 1.807], [-1.278, 1.278, 1.807], [-1.278, 5.11, 2.71], [-3.832, 2.555, 2.71], [-3.832, 5.11, 2.71], [1.278, 5.11, 2.71], [-1.278, 2.555, 2.71], [-0.0, 2.554, 3.61], [-0.0, 5.109, 3.609], [-2.555, 2.559, 3.611], [-2.555, 5.118, 3.611], [0.0, 0.003, 3.61], [-2.554, 1.278, 4.509], [0.001, 3.831, 4.512], [-2.553, 3.841, 4.511], [-2.558, 6.394, 4.519], [-0.0, 1.276, 4.519], [-1.277, 3.832, 5.41], [-1.281, 1.279, 5.412], [-1.272, 6.385, 5.413], [-3.829, 3.834, 5.416], [1.271, 3.833, 5.419], [-1.273, 2.556, 6.314], [1.271, 5.111, 6.324], [-3.82, 2.551, 6.317], [1.258, 2.557, 6.323], [-1.274, 5.109, 6.322], [-2.564, 5.114, 7.196], [-5.103, 2.563, 7.196], [-0.024, 2.56, 7.234], [-2.532, 2.552, 7.221], [-0.002, 5.11, 7.233], [-2.552, 6.394, 8.077], [-0.021, 1.301, 8.105], [-2.532, 3.812, 8.092], [-0.008, 3.848, 8.187], [0.011, 6.378, 8.18], [-1.251, 1.102, 9.003], [-1.307, 4.008, 9.0], [-3.828, 3.832, 8.996], [1.348, 3.789, 9.05], [-1.342, 6.429, 9.049], [-3.994, 2.599, 9.811], [-3.669, 5.065, 9.813], [-1.717, 4.875, 10.794], [1.72, 5.342, 10.795], [0.455, 3.018, 11.552], [-3.001, 2.089, 11.545], [-2.55, 6.391, 13.183], [-0.002, 5.108, 13.151], [-3.832, 3.823, 13.33], [-1.278, 2.549, 13.442], [0.692, 3.252, 15.171], [-3.242, 1.848, 15.186], [-0.645, 0.622, 15.154], [-1.915, 4.49, 15.139], [-2.563, 6.372, 17.109], [-1.272, 2.563, 17.057], [0.002, 5.088, 17.114], [-3.83, 3.83, 17.068], [0.64, 3.175, 19.046], [-3.194, 1.914, 18.97], [-0.63, 0.66, 18.959], [-1.92, 4.472, 19.0]]}}], "notes_on_the_results": {"notes": ["the search could add or remove atoms at the chemical potentials given, as if from a reservoir, and the interface energy includes what that gained; had the two crystals been their only source, with pure elements left over, the same cells would give 4.81 J/m², or less if those elements reacted in turn"]}, "run_times": ["structure search with the learned potential PET-MAD (123 atoms): 647 s on 16 vCPUs (Intel Xeon).", "r²SCAN relaxation in our DFT code (123 atoms): 109 s on 16 vCPUs (AMD EPYC).", "r²SCAN single point in our DFT code (123 atoms): 472 s on 16 vCPUs (AMD EPYC)."]}